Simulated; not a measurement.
{"property": "binding of a point defect to a dislocation", "host": "Si", "host_structure": "diamond-cubic", "dislocation": "perfect screw dislocation", "burgers_vector": "1/2⟨110⟩, 3.85 Å long", "line": "⟨110⟩", "form": "glide set, reconstructed with a double period, which in r²SCAN lies 0.08 eV/Å above the lowest form found", "defect": "interstitial Li", "series": ["Interstitials at the perfect screw dislocation (glide set) in Si, by defect", "Interstitial Li at the dislocations of Si, by dislocation", "Interstitial Li at the perfect screw dislocation (glide set) in diamond-cubic elements, by host"], "definition": "The defect's energy in the perfect crystal less that at its best place found at the core, each over the same cell without it, so that a positive value means attraction. The defect is defined by the atoms added and removed, and may take any shape. The main value has the Fermi level at the middle of each method's own gap, and on each side the charge that HSE06 makes stable there, among those found. The cores' own bands keep their filling.", "cell": "A periodic cell of 576 atoms, 15.4 Å long along the line, has two straight dislocations of opposite sign. Each lies 19 Å from the nearest other, and the cell was strained to cancel its mean stress, except along the line. They were begun undissociated, and the cell is too small for widely split partials. One dislocation takes the defect.", "method": "Plane-wave PAW DFT in our DFT code, at 0 K, with no vibrations or spin–orbit coupling. Every run has a cutoff of 330 eV (the middle of its fade, and below the program's default for many elements) and Gaussian smearing of 0.01 eV. r²SCAN relaxed the structures, at its own lattice. The values in HSE06 and a dielectric-dependent r²SCAN hybrid (8.5% exact exchange, which is 1/ε∞ in r²SCAN) are single points on those. Each supercell's energy follows our DFT code's search for lower electronic states, magnetic ones included. The reference is a perfect supercell of 576 atoms with the same length along the line. Forces are under 0.02 eV/Å, at the k-point (¼, ¼, ¼). Charged cells have Kumagai and Oba's correction, with r²SCAN's static permittivity (a mean of 11.7), and the two cells are aligned by the potential at the atoms farthest from the cores. A charge counts only where our own test finds its carriers bound to the defect, and not spread through the cell or along a core. A carrier that only a hybrid's own relaxation would trap is missed.", "search": "At the core the learned potential PET-MAD made 96 relaxations, from unlike hollows and other places and from random leaps. At each charge of the main search another learned potential relaxed 76 starts. In 48 more in all, the interstitial had changed places with a near atom. DFT relaxed 9 structures: the lowest of those, and at other charges its own lowest. The perfect crystal was searched likewise, with 2 in DFT.", "known_errors": "This kind of calculation missed its small check against measurements. In Si, r²SCAN binds neutral O 44% and neutral B 90% more strongly than measured, and neutral Au 53% more weakly, though measurements average over sites. A weaker check of sites, mostly against images of nitride alloys, passed with 9 of 10: in eight cases in GaN, AlN and diamond (four from one experiment) r²SCAN puts the solute on the observed side of the core, as its size alone would, and in GaN it picks the dislocation that gathers more Al, but not the one that gathers more Mg. Binding energies in other hosts, and the charge levels, are unchecked. In 15 repeats, a cell with 1.8 times the atoms changed r²SCAN's binding by 0.025 eV (3%) on average, and by up to 0.08 eV (20%) for a charged dopant in GaAs. In 5, a longer line changed it by 0.016 eV (1%) on average. In 29 random cases, two searches from different seeds, one twice as wide and neither with exchanges of atoms, gave main values within 0.05 eV in 25. For a vacancy and an interstitial in SiC they differed by 0.6 and 0.7 eV (19 and 66%). In 6 cases the energy at some charge differed by over 0.1 eV, so the other charges and the levels are less sure. On 67 bindings in 14 semiconductors, r²SCAN in VASP differed by 0.024 eV (2%) on average, and at most by 0.18 eV (43%), for Cu in InP. That leaves out five in which VASP ended in another spin state, and those in which it gave no value. In 58 tests of r²SCAN, PBEsol and RPBE on small cells, these settings gave forces within 0.5% of those at 600 eV with the default cores.", "doubts": ["Some of these results are doubtful; see the notes after them."], "charge": {"at_the_core": 1, "in_the_perfect_crystal": 1}, "binding_energy_eV": {"r²SCAN": 0.49, "HSE06": 0.46, "dielectric-dependent r²SCAN hybrid": 0.48}, "agreement": "All find attraction. They span 0.03 eV, or 6% of their mean size.", "by_charge": {"+1": {"r²SCAN at the core": "10 Si at 2.67–3.12 Å, 0.0 μB", "r²SCAN in the perfect crystal": "10 Si at 2.44–2.75 Å, 0.0 μB", "binding_eV": {"r²SCAN": 0.49, "HSE06": 0.46}}, "0": {"r²SCAN at the core": "leaves electrons in a band", "r²SCAN in the perfect crystal": "leaves electrons in a band"}, "−1": {"r²SCAN at the core": "leaves electrons in a band", "r²SCAN in the perfect crystal": "not calculated"}}, "charge_levels": {"about": "Transitions between the charges that count, in eV above the perfect crystal's valence edge, so with no shallow, hydrogen-like ones. HSE06 has only the charges that r²SCAN makes stable, or nearly so, in or near its gap, at the core or in the crystal. The core's are given only within the window in which the clean core stays neutral, as judged by the clean array's bands and by opening a bond to trap two carriers.", "r²SCAN": {"crystal's_gap": 0.77, "in_the_perfect_crystal": "none found", "window": [0.21, 0.57], "at_the_core": "none found", "binding_eV_with_the_Fermi_level_at_the_window's_ends": [0.49, 0.49]}, "HSE06": {"crystal's_gap": 1.15, "in_the_perfect_crystal": "none found", "window": [0.22, 0.95], "at_the_core": "none found", "binding_eV_with_the_Fermi_level_at_the_window's_ends": [0.46, 0.46]}}, "by_place": {"about": "r²SCAN's binding at each unlike place that it relaxed, with the charge +1 there and in the perfect crystal.", "columns": ["x from the core's middle (Å)", "y", "the clean site's volume (% over the crystal's)", "nearest atoms", "binding (eV)"], "rows": [[1.2, -0.8, 4.1, "10 Si at 2.67–3.12 Å", 0.49], [0.9, 3.8, 2.2, "10 Si at 2.64–3.22 Å", 0.44], [0.2, 1.6, 3.4, "8 Si at 2.53–2.86 Å", 0.29], [2.7, 5.0, 1.2, "10 Si at 2.44–2.84 Å", 0.05], [-3.9, -1.9, 1.0, "10 Si at 2.40–2.99 Å", -0.02]]}, "structures_in_r²SCAN": {"about": "Of the main states. Atoms are given in Å from the guest, with z along the line, and at the core y normal to {111}. The crystal's nearest neighbours are 2.36 Å apart. An interstitial's clean site is the six nearest atoms of the clean cell. A Löwdin charge depends on its basis, and suits only a comparison of the two places.", "clean_core": {"period_ang": 7.7, "in_7.70_ang_of_line": {"rings_of_3_4_5_or_7_atoms": {"5": 4, "7": 8}, "atoms_without_their_four_usual_neighbours": {}}, "shortest_and_longest_bonds_ang": {"Si–Si": [2.29, 2.52]}, "least_and_greatest_bond_angle_deg": [92, 126]}, "at_the_core": {"ang_from_the_core's_middle": 1.5, "clean_site's_Voronoi_volume_percent_over_the_crystal's": 4.1, "electron's_potential_energy_at_the_clean_site_over_the_far_atoms'_eV": -0.14, "nearest_atoms": "10 Si at 2.67–3.12 Å", "host_atoms_that_moved_over_0.3_bonds": 0, "Lowdin_charge_e": 0.75, "moment_added_to_the_cell_muB": 0.0, "charge_correction_eV": 0.07, "atoms": ["Li 0.00 0.00 0.00", "Si 1.64 1.21 -1.72", "Si -0.56 -1.97 1.73", "Si -0.42 0.29 -2.64", "Si -0.43 0.29 2.65", "Si 2.72 0.40 0.26", "Si -2.02 1.40 -1.29", "Si 0.57 -2.71 -0.24", "Si -2.01 1.42 1.31", "Si -0.53 -2.03 -2.30", "Si 1.70 1.20 2.32", "Si 2.80 -1.96 -0.01", "Si 1.53 3.52 -1.03", "Si -2.76 -2.66 1.05"]}, "in_the_perfect_crystal": {"nearest_atoms": "10 Si at 2.44–2.75 Å", "host_atoms_that_moved_over_0.3_bonds": 0, "Lowdin_charge_e": 0.75, "moment_added_to_the_cell_muB": 0.0, "charge_correction_eV": 0.07, "atoms": ["Li 0.00 0.00 0.00", "Si 1.15 -0.81 -1.99", "Si 0.00 2.44 0.00", "Si -2.30 -0.81 0.00", "Si 1.15 -0.81 1.99", "Si -2.24 1.58 0.00", "Si 1.12 1.58 -1.94", "Si -1.12 -1.59 -1.94", "Si 1.12 1.58 1.94", "Si -1.12 -1.59 1.94", "Si 2.24 -1.59 0.00"]}}, "notes_on_the_results": {"doubts": ["With the guest taken out again, the dislocation relaxed up to 0.46 eV below the clean cell in r²SCAN. In every method such a fall is taken off the binding of each state whose core has changed in that way, which the main one's hasn't. A state that is only about halfway there is unsure by the whole fall, and a level includes any difference between its two charges' falls."]}, "run_times": ["r²SCAN relaxation of the host alone in the dipole's cell, with a search for lower electronic states, in our DFT code (576 atoms): 301 s on 32 vCPUs (AMD EPYC).", "a search of a defect's sites and shapes, with the learned potential PET-MAD, 2 runs (576 atoms): 196 to 310 s each on 16 vCPUs (Intel Xeon).", "r²SCAN relaxation of the defect in the dipole's cell, with a search for lower electronic states, in our DFT code, 9 runs (577 atoms): 26 to 63 s each on one H100.", "relaxations with a learned potential, and not DFT, 10 runs (577 atoms): 4 to 18 s each on one shared H100.", "r²SCAN relaxation of the host after the guest has left, in the dipole's cell, with a search for lower electronic states, in our DFT code (576 atoms): 31 s on one H100.", "HSE06 single point of the defect in the dipole's cell, with a search for lower electronic states, in our DFT code (577 atoms): 49 s on one H100.", "HSE06 single point of the host alone in the dipole's cell, with a search for lower electronic states, in our DFT code (576 atoms): 44 s on one H200.", "r²SCAN relaxation of carriers that the clean core traps, in the dipole's cell, with a search for lower electronic states, in our DFT code, 2 runs (576 atoms): 362 to 719 s each on 32 vCPUs (AMD EPYC).", "dielectric-dependent r²SCAN hybrid single point of the defect in the dipole's cell, with a search for lower electronic states, in our DFT code (577 atoms): 61 s on one H100.", "dielectric-dependent r²SCAN hybrid single point of the host alone in the dipole's cell, with a search for lower electronic states, in our DFT code (576 atoms): 59 s on one H200.", "r²SCAN relaxation of the host alone in the perfect supercell, with a search for lower electronic states, in our DFT code (576 atoms): 321 s on 32 vCPUs (AMD EPYC).", "r²SCAN relaxation of the defect in the perfect supercell, with a search for lower electronic states, in our DFT code, 2 runs (577 atoms): 25 to 32 s each on one H100.", "HSE06 single point of the defect in the perfect supercell, with a search for lower electronic states, in our DFT code (577 atoms): 47 s on one H100.", "HSE06 single point of the host alone in the perfect supercell, with a search for lower electronic states, in our DFT code (576 atoms): 47 s on one H100.", "dielectric-dependent r²SCAN hybrid single point of the defect in the perfect supercell, with a search for lower electronic states, in our DFT code (577 atoms): 60 s on one H100.", "dielectric-dependent r²SCAN hybrid single point of the host alone in the perfect supercell, with a search for lower electronic states, in our DFT code (576 atoms): 56 s on one H200."]}